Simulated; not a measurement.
{"formula": "V6WMo2", "space_group": "Fmmm", "property": "relaxed structure and formation energy", "method": {"name": "r²SCAN", "program": "dft", "known_error": "On alloys and other crystals with few anions or none in our tests, it missed measured formation enthalpies by 0.05 eV per atom and volumes by 1.5% on average. Its competing phases and elements may have used any of our builds. Put on one zero, their energies agreed within 0.13 meV per atom in nine of ten, but about one magnetic run in fifty ended in another state."}, "notes": ["A learned potential took the relaxation's first steps, and DFT finished it. No distortion of lower symmetry was looked for, except any that an order of spins or orbitals brings, so the crystal may be unstable against one.", "The values with spin–orbit coupling rest on a further run, with no atom moved. All the others leave it out.", "The hull is built from a list of measured and predicted phases of these elements, in the same method. Most of those were relaxed by a learned potential and then loosely by DFT, which in a few left the potential's cell as it was.", "In our tests the cohesive energies of 22 transition metals missed by 0.4 eV per atom on average, and a compound carries its elements' errors in proportion.", "The states at the Fermi level are averaged over about 0.1 eV.", "A label such as V1 counts that element's sites, in the structure's order.", "The formation energy is relative to bcc V, bcc W and bcc Mo.", "Our list of phases has no other structure of this formula, so none was compared."], "structure": {"cell": {"a": 3.053, "b": 4.408, "c": 37.64}, "sites": [["V", "8i", 0, 0, 0.1104], ["V", "8i", 0, 0, 0.2235], ["V", "8i", 0, 0, 0.4426], ["W", "4a", 0, 0, 0], ["Mo", "8i", 0, 0, 0.3331]], "relaxed_in": "r²SCAN", "before_relaxation": {"source": "a calculated one from the Alexandria database", "space_group": "Fmmm", "cell": {"a": 3.067, "b": 4.417, "c": 38.089}, "sites": [["V", "8i", 0, 0, 0.1104], ["V", "8i", 0, 0, 0.2234], ["V", "8i", 0, 0, 0.4426], ["W", "4a", 0, 0, 0], ["Mo", "8i", 0, 0, 0.333]]}}, "values": {"formation_energy_eV_per_atom": -0.061, "energy_above_hull_meV_per_atom": 30, "cohesive_energy_eV_per_atom": 5.31, "band_gap_eV": 0.0, "states_at_fermi_level_per_eV_per_atom": 1.05, "unenhanced_sommerfeld_coefficient_mJ_per_K2_per_mol_of_atoms": 2.48, "density_g_per_cm3": 8.93, "volume_Å3_per_atom": 14.07, "magnetic_order": "none", "formation_energy_with_spin_orbit_eV_per_atom": -0.058, "band_gap_with_spin_orbit_eV": 0.0, "states_at_fermi_level_with_spin_orbit_per_eV_per_atom": 1.05, "dimensions_of_bonding": 3, "is_polar": false, "nearest_neighbours_Å": {"V–V": 2.51, "V–Mo": 2.62, "V–W": 2.65}, "neighbours": {"V1": "10 V at 2.51 to 3.05 Å and 4 Mo (2 at 2.62 and 2 at 3.06 Å)", "V2": "10 V at 2.51 to 3.05 Å and 4 Mo (2 at 2.62 and 2 at 3.06 Å)", "V3": "10 V at 2.51 to 3.05 Å and 4 W (2 at 2.65 and 2 at 3.09 Å)", "W": "8 V (4 at 2.65 and 4 at 3.09 Å) and 6 W (4 at 2.68 and 2 at 3.05 Å)", "Mo": "8 V (4 at 2.62 and 4 at 3.06 Å) and 6 Mo (4 at 2.68 and 2 at 3.05 Å)"}, "lowest_mixture_of_other_formulas": [{"formula": "V3Mo2", "space_group": "R-3m", "share_of_atoms": 0.507, "formation_energy_eV_per_atom": -0.121, "structure_is_by_analogy": true}, {"formula": "V14Mo", "space_group": "P-1", "share_of_atoms": 0.293, "formation_energy_eV_per_atom": -0.04, "structure_is_from": "our own calculations"}, {"formula": "V4W5", "space_group": "C2/m", "share_of_atoms": 0.2, "formation_energy_eV_per_atom": -0.09, "structure_is_from": "OQMD"}], "energy_above_that_mixture_meV_per_atom": 30}, "notes_on_the_results": {"notes": ["No lower state came from starting with parallel or opposed spins."]}, "run_times": {"relaxation_and_ground_state": ["The learned potential PET-OMat, first guess at the structure, which DFT may not use (9 atoms): 10 s on 4 vCPUs (AMD EPYC).", "r²SCAN single point, 12 runs (9 atoms): from 12 s (240 k-points, light settings) to 38 s (247 k-points, spin-polarised, light settings) on 4 vCPUs (AMD EPYC), summing to 4.9 min.", "r²SCAN single point, 2 runs (18 atoms, 120 k-points, spin-polarised, light settings): 17 to 18 s each on 16 vCPUs (AMD EPYC).", "r²SCAN relaxation, 2 runs (9 atoms): 13 s (288 k-points, 5 steps) and 14 s (704 k-points, 4 steps) on 16 vCPUs (AMD EPYC).", "r²SCAN single point with band energies (9 atoms, 432 k-points, bands at 336 k-points): 14 s on 16 vCPUs (AMD EPYC).", "r²SCAN single point with density of states (9 atoms, 165 k-points, 1,320-point k-mesh for the density of states): 12 s on 16 vCPUs (AMD EPYC).", "r²SCAN+SOC single point with density of states (9 atoms, 165 k-points, 1,320-point k-mesh for the density of states): 31 s on 16 vCPUs (AMD EPYC).", "Together these used 52 vCPU-minutes."]}}